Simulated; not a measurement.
{"formula": "NaPb2BiSe4", "space_group": "P2/m", "property": "electric field gradients and quadrupole couplings", "method": {"name": "r²SCAN+rVV10", "program": "dft", "known_error": "In our tests on 74 crystals, 83 quadrupole couplings of various elements lay typically 10% from the measured ones, and within 25% four times in five, though small ones can be far off."}, "notes": ["The gradients are for atoms at rest. Vzz is the tensor's principal value of largest size. A coupling is the size of eQVzz/h, for the isotope's tabulated quadrupole moment Q (Stone, IAEA, INDC(NDS)-0833, 2021, and for Bi arXiv:2503.19488). A site's number counts its element's sites in the structure's order. The gradients are calculated with harder PAW data than usual, which can change the gradients at elements other than Bi by about a tenth.", "Spin–orbit coupling is left out, which can move the gradients at and beside Pb and Bi. In our tests it moved some heavy elements' by next to nothing, and Bi's in Bi₂Se₃ by over half.", "The remaining notes are on the crystal's structure and ground state.", "Without spin–orbit coupling, the gap in r²SCAN+rVV10 of a compound of Pb, Bi or Po can be far wider than the real one, as it is in PbTe and Bi₂Te₃.", "With spin–orbit coupling a gap in r²SCAN+rVV10 is usually too narrow, so it needn't be nearer the real one than the gap without."], "caution": "Some of these results are doubtful; see the notes after them.", "values": {"sites": {"Na": {"Vzz_1e21_V_per_m2": 0.091, "asymmetry": 0.98, "isotope": "23Na", "quadrupole_coupling_size_MHz": 0.23, "highest_NQR_line_MHz": 0.132}, "Pb1": {"Vzz_1e21_V_per_m2": -9.8, "asymmetry": 0.14}, "Pb2": {"Vzz_1e21_V_per_m2": 8.41, "asymmetry": 0.09}, "Bi": {"Vzz_1e21_V_per_m2": -15.9, "asymmetry": 0.02, "Vzz_axis": "towards a neighbouring Se", "isotope": "209Bi", "quadrupole_coupling_size_MHz": 163, "highest_NQR_line_MHz": 27.1}, "Se1": {"Vzz_1e21_V_per_m2": -16.9, "asymmetry": 0.04}, "Se2": {"Vzz_1e21_V_per_m2": 16.7, "asymmetry": 0.12}}}, "structure": {"cell": {"a": 7.347, "b": 4.265, "c": 7.373, "beta": 108.75}, "sites": [["Na", "1a", 0, 0, 0], ["Pb", "1e", 0.5, 0.5, 0], ["Pb", "1g", 0.5, 0, 0.5], ["Bi", "1f", 0, 0.5, 0.5], ["Se", "2m", 0.2361, 0, 0.747], ["Se", "2n", 0.2411, 0.5, 0.2502]], "relaxed_in": "r²SCAN+rVV10", "starting_structure": "a calculated one from the Alexandria database"}, "ground_state": {"method": "r²SCAN+rVV10", "program": "dft", "energy_above_hull_meV_per_atom": 31, "magnetic_order": "none"}, "notes_on_the_results": {"notes": ["By Löwdin's projections, Bi's p orbital along the axis of Vzz holds 0.79 electrons, and the two across it 0.75 each on average. These counts move charge from anions to cations, so they compare only between sites with like neighbours, and to about 0.03 electron. In our tests an imbalance of under 0.2 electron followed the gradient poorly.", "Where the asymmetry is near 1, Vzz's sign and axis say little.", "The remaining notes are on the crystal's structure and ground state.", "Spin–orbit coupling takes the ground state's density of states at the Fermi level from 0.00 to 0.02 per eV per atom."]}, "run_times": {"this_property": ["r²SCAN+rVV10 single point with electric field gradients (8 atoms, 180 k-points, 800 eV cutoff): 59 s on 4 vCPUs (Intel Xeon).", "r²SCAN+rVV10 single point (8 atoms, 180 k-points): 34 s on 4 vCPUs (Intel Xeon).", "Together these used 6.2 vCPU-minutes."]}}